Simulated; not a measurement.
{"material": "amorphous Si₅₆Al₄₄ oxide", "family": "silicate glasses and oxynitrides", "design": {"base": "Si", "second": "Al", "second_percent": 44, "third": null, "third_percent": 0, "fourth": null, "fourth_percent": 0, "nitrogen": 0}, "nominal_atomic_percent": {"Al": 15.83, "O": 64.03, "Si": 20.14}, "method": "One cell of this glass, which learned potentials quenched from the melt and DFT then relaxed. One cell's values scatter about the glass's. Springs kept the hot anions from pairing. So fast a quench leaves more disorder than a real glass has, and the composition may really crystallise or unmix. VASP then calculated the cells in r²SCAN+rVV10 at one k-point, without spin. A cell counts as relaxed if no force is over 0.15 eV/Å. A learned potential proposes how the ions follow a strain or a field, and directions in which it slides are pinned. That can leave one cell's modulus a fifth too high. The moduli are Voigt's averages, an upper bound. Neighbours are counted within 1.32 times the cation's usual distance to its three nearest anions, and their means are over the cations. The mean bond length averages each kind of bond's median. The formation energy is from the elements' crystals and molecules, whose runs had their own cutoff and k-meshes, with no correction. The electrons' responses are plain r²SCAN's. The spectrum is of independent electrons on a finer mesh, with the empty bands raised by HSE06's shift. Tauc's line is fitted where α is 30,000 to 200,000 per cm, and no gap is given where it ends well below the cells' lowest transitions. The index is at 633 nm, from ε∞ in a finite field, with that spectrum's dispersion.", "check_against_measurements": {"summary": "Against measurements on dense films and bulk glasses of oxides and oxynitrides, this method's mean error, and its root-mean-square error in a change, were: density 1% low and 5% (45 cases); Young's modulus 18% low and 21% (29 cases); index 1% high and 3% (34 cases); dielectric constant κ 3% low and 37% (76 cases); Tauc gap 13% low and 23% (31 cases, and 1 with no value). Over amorphous materials of all sorts, they were 1% high and 2% for 50 bond lengths, and 1% high and 13% for 53 coordination numbers. No formation energy or thermal conductivity was compared.", "properties": {"density": {"bar": "met", "least_change_taken_as_resolved": "12%"}, "Young's modulus": {"bar": "missed, with an error in a change of 21% (23% among films), against a bar of 11% and 64% for predicting no change", "least_change_taken_as_resolved": "26%"}, "refractive index": {"bar": "missed, with an error in a change of 4.1% among films, against a bar of 3.5% and 19% for predicting no change", "least_change_taken_as_resolved": "7%"}, "dielectric constant κ": {"bar": "missed, with an error in a change of 37% (45% among films), against a bar of 15% and 90% for predicting no change", "least_change_taken_as_resolved": "45%"}, "Tauc gap": {"bar": "missed, with an error in a change of 23%, against a bar of 9% and 39% for predicting no change", "least_change_taken_as_resolved": "26%"}, "mean bond length": {"bar": "missed, with an error in a change of 2.7% among films, against a bar of 2% and 22% for predicting no change", "least_change_taken_as_resolved": "4%"}, "mean coordination number": {"bar": "missed, with an error in a change of 13% (15% among films), against a bar of 10% and 69% for predicting no change", "least_change_taken_as_resolved": "17%"}}}, "atoms_in_the_cell": {"Al": 16, "O": 64, "Si": 20}, "density_g_per_cm3": 2.505, "youngs_modulus_gpa": 89.536, "mean_coordination": 4.111, "mean_bond_length_angstrom": 1.694, "formation_energy_ev_per_atom": -3.026, "static_dielectric_constant": 4.944, "refractive_index": 1.536, "tauc_gap_ev": 6.469, "bulk_modulus_gpa": 59.64, "shear_modulus_gpa": 35.82, "electronic_dielectric_constant": 2.331, "hse06_gap_between_levels_at_gamma_ev": 6.036, "failures": [], "structure_from_the_learned_potential": {"cubic_cell_side_angstrom": 11.041, "positions_angstrom": {"Al": [[7.548, 5.902, 8.58], [1.878, 8.335, 10.368], [1.013, 10.88, 5.029], [1.388, 9.849, 1.952], [2.046, 0.912, 0.568], [4.54, 10.631, 2.123], [3.582, 7.828, 1.307], [7.734, 6.216, 5.715], [10.365, 0.772, 1.114], [4.312, 9.106, 4.353], [7.075, 7.493, 10.789], [6.144, 0.712, 4.516], [5.598, 4.571, 10.16], [0.918, 5.974, 8.062], [1.696, 4.775, 5.734], [10.469, 2.618, 4.092]], "O": [[2.108, 6.181, 4.857], [9.739, 1.325, 10.635], [1.378, 7.564, 7.059], [9.164, 10.559, 1.618], [0.868, 2.035, 1.22], [0.706, 10.023, 6.512], [1.853, 8.328, 1.143], [9.999, 2.965, 7.442], [2.684, 8.735, 4.87], [2.342, 5.029, 7.45], [5.363, 8.438, 5.574], [1.109, 4.454, 0.408], [1.38, 1.799, 7.485], [2.868, 10.88, 1.73], [10.787, 5.174, 9.143], [2.846, 3.64, 2.042], [6.383, 2.87, 7.383], [4.395, 8.823, 2.499], [3.265, 1.65, 10.673], [9.535, 3.762, 5.04], [5.123, 4.224, 0.72], [5.358, 0.644, 1.03], [0.112, 7.956, 4.867], [10.158, 7.924, 2.542], [4.771, 10.858, 9.665], [2.53, 0.633, 5.32], [10.313, 6.081, 0.635], [10.859, 1.323, 5.46], [4.817, 4.544, 3.341], [3.687, 6.176, 1.586], [7.536, 0.605, 3.602], [0.765, 10.294, 3.451], [5.58, 2.551, 4.928], [8.304, 7.414, 9.391], [0.113, 5.205, 6.52], [7.316, 4.158, 9.334], [8.05, 7.329, 1.129], [8.705, 10.066, 9.51], [6.269, 6.213, 9.942], [8.609, 5.303, 7.085], [1.414, 6.685, 9.876], [7.89, 1.394, 8.846], [10.196, 8.431, 10.888], [0.701, 10.741, 0.574], [6.76, 6.849, 7.14], [10.331, 8.414, 8.176], [10.213, 0.51, 8.096], [9.923, 1.354, 2.965], [3.708, 8.457, 10.552], [1.553, 9.374, 9.034], [6.809, 5.022, 4.925], [2.037, 3.168, 5.348], [3.896, 2.098, 7.036], [0.378, 3.71, 3.079], [4.461, 4.606, 6.022], [5.358, 8.81, 8.297], [9.26, 9.804, 4.19], [5.716, 2.326, 9.939], [4.561, 4.575, 8.77], [5.971, 0.494, 6.234], [4.879, 10.769, 3.848], [8.654, 7.292, 4.767], [6.143, 8.917, 10.856], [4.152, 6.814, 7.333]], "Si": [[1.612, 7.627, 5.316], [4.786, 1.134, 10.636], [8.927, 11.017, 3.129], [9.761, 8.249, 4.096], [0.337, 5.559, 10.593], [0.74, 9.015, 7.706], [5.441, 4.252, 4.763], [9.41, 8.63, 9.475], [10.856, 1.616, 7.124], [5.389, 7.805, 7.042], [1.259, 3.538, 1.751], [5.4, 1.948, 6.527], [9.635, 7.477, 1.099], [4.112, 4.655, 1.883], [2.474, 1.91, 6.27], [4.999, 9.274, 9.801], [6.929, 2.634, 8.875], [9.789, 4.281, 6.531], [3.973, 5.214, 7.461], [9.18, 0.581, 9.357]]}}, "structure_relaxed_by_dft": {"cubic_cell_side_angstrom": 11.017, "positions_angstrom": {"Al": [[7.533, 5.886, 8.569], [1.872, 8.329, 10.341], [1.004, 10.856, 5.006], [1.38, 9.819, 1.936], [2.035, 0.907, 0.551], [4.535, 10.608, 2.111], [3.578, 7.806, 1.293], [7.713, 6.208, 5.715], [10.344, 0.775, 1.116], [4.311, 9.086, 4.334], [7.052, 7.473, 10.776], [6.122, 0.724, 4.502], [5.587, 4.547, 10.151], [0.908, 5.971, 8.044], [1.692, 4.766, 5.725], [10.444, 2.62, 4.076]], "O": [[2.105, 6.162, 4.838], [9.719, 1.332, 10.611], [1.385, 7.549, 7.039], [9.142, 10.534, 1.612], [0.863, 2.022, 1.218], [0.698, 10.006, 6.485], [1.852, 8.303, 1.136], [9.971, 2.956, 7.432], [2.685, 8.722, 4.852], [2.328, 5.023, 7.439], [5.357, 8.406, 5.549], [1.134, 4.432, 0.392], [1.372, 1.782, 7.472], [2.862, 10.848, 1.709], [10.752, 5.166, 9.125], [2.849, 3.61, 2.048], [6.384, 2.869, 7.362], [4.392, 8.799, 2.486], [3.247, 1.659, 10.635], [9.509, 3.754, 5.027], [5.129, 4.191, 0.74], [5.344, 0.662, 1.027], [0.11, 7.936, 4.865], [10.144, 7.916, 2.545], [4.768, 10.852, 9.635], [2.525, 0.623, 5.301], [10.313, 6.054, 0.661], [10.829, 1.324, 5.44], [4.793, 4.565, 3.35], [3.661, 6.15, 1.559], [7.514, 0.621, 3.586], [0.751, 10.275, 3.428], [5.561, 2.547, 4.917], [8.285, 7.39, 9.377], [0.11, 5.194, 6.507], [7.314, 4.155, 9.317], [8.036, 7.296, 1.131], [8.686, 10.035, 9.502], [6.245, 6.195, 9.935], [8.588, 5.295, 7.076], [1.411, 6.677, 9.849], [7.858, 1.374, 8.829], [10.189, 8.396, 10.867], [0.696, 10.711, 0.558], [6.736, 6.825, 7.136], [10.321, 8.384, 8.161], [10.181, 0.494, 8.073], [9.902, 1.359, 2.952], [3.703, 8.453, 10.524], [1.56, 9.369, 9.007], [6.802, 5.008, 4.921], [2.029, 3.158, 5.345], [3.892, 2.082, 7.034], [0.374, 3.711, 3.067], [4.45, 4.596, 6.023], [5.355, 8.81, 8.271], [9.233, 9.793, 4.196], [5.702, 2.344, 9.917], [4.547, 4.56, 8.764], [5.971, 0.488, 6.219], [4.864, 10.748, 3.836], [8.626, 7.284, 4.763], [6.138, 8.91, 10.839], [4.132, 6.809, 7.332]], "Si": [[1.616, 7.61, 5.3], [4.771, 1.151, 10.608], [8.905, 11.0, 3.122], [9.739, 8.238, 4.097], [0.345, 5.54, 10.573], [0.746, 8.999, 7.68], [5.428, 4.248, 4.761], [9.394, 8.602, 9.458], [10.824, 1.604, 7.107], [5.376, 7.79, 7.029], [1.263, 3.525, 1.743], [5.394, 1.94, 6.522], [9.623, 7.449, 1.107], [4.105, 4.638, 1.885], [2.472, 1.895, 6.261], [4.996, 9.267, 9.777], [6.924, 2.633, 8.858], [9.762, 4.273, 6.519], [3.959, 5.206, 7.458], [9.156, 0.573, 9.341]]}}, "run_times": ["melt and quench on the learned potential PET-MAD-S 1.6 (with VASP's single points, to correct its pressure), 6 runs (100 to 103 atoms): 3,738 to 7,213 s each on 4 vCPUs (AMD EPYC, Intel Xeon).", "r²SCAN+rVV10 relaxation in VASP, 6 runs (100 to 103 atoms): 244 to 468 s each on 16 vCPUs (AMD EPYC).", "r²SCAN response to a field in VASP, 4 runs (100 to 103 atoms): 892 to 1,540 s each on 16 vCPUs (AMD EPYC).", "r²SCAN response to a field in VASP (again, by damped steps, as the Born charges had missed their sum rule), 4 runs (100 to 103 atoms): 1,380 to 2,627 s each on 16 vCPUs (AMD EPYC, Intel Xeon).", "r²SCAN+rVV10 force constants in VASP, 4 runs (100 to 103 atoms): 452 to 737 s each on 16 vCPUs (AMD EPYC).", "r²SCAN+rVV10 elastic constants in VASP, 6 runs (100 to 103 atoms): 549 to 1,084 s each on 16 vCPUs (AMD EPYC, Intel Xeon).", "HSE06 levels in VASP, 4 runs (100 to 103 atoms): 92 to 136 s each on 16 vCPUs (AMD EPYC, Intel Xeon).", "r²SCAN optical spectrum in VASP, 4 runs (100 to 103 atoms): 300 to 641 s each on 16 vCPUs (Intel Xeon)."]}